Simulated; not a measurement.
{"formula": "YRh3Si2", "space_group": "Imma", "property": "orbital make-up of the electronic states", "method": {"name": "r²SCAN, with Löwdin's projections of the states", "program": "our DFT code", "known_error": "In our tests on 61 crystals, our DFT code and VASP agreed within 0.05 eV on a centre and 1 point on a share nine times in ten, but another choice of orbitals often changes a share by 10 to 60% of itself, and typically moves a centre by 0.1 eV, or by 0.3 for an early metal's d and 0.7 for a metal's p."}, "notes": ["Our DFT code projects the states on free atoms' orbitals, made orthogonal by Löwdin's method, and our own script averages over energy, so counts and shares are approximate.", "A shell's centre is the mean energy of the middle 80% of its filled states, over all its element's atoms, and its marks are the means around their 10% and 90% points. Its count includes its share of the bonds, so a formally empty shell has one too.", "Energies are from the Fermi level, and states are counted down to −12 eV, or −17 for Y 4d and Si 3p. A shell may have gaps between its marks, so its centre is a mean and needn't be a level. Weight in a distant band can pull a mark far out, and the centre too.", "Densities of states are of both spins, and are converged to about 5%, except beside narrow peaks and in dips. Those at the Fermi level are averaged over about 0.1 eV, so beside a steep edge they take in its tail.", "The rest of the states lies in shells that aren't named, such as most elements' outer s, or in no orbital, as between the atoms. Most metals' empty p shells aren't projected on, so their neighbours' counts and shares take in part of that weight.", "The d shell of Y is wide enough to take in part of the neighbours' states, so its weight in the filled states and at the Fermi level can be too high."], "caution": "The crystal's structure or ground state is in some doubt; see the notes after the results.", "values": {"filled_shells": {"Y 4d": {"electrons_per_atom": 1.9, "centre_eV": -2.86, "lower_mark_eV": -7.0, "upper_mark_eV": -0.6}, "Rh 4d": {"electrons_per_atom": 8.4, "centre_eV": -3.13, "lower_mark_eV": -5.6, "upper_mark_eV": -1.3}, "Si 3p": {"electrons_per_atom": 2.7, "centre_eV": -4.34, "lower_mark_eV": -6.9, "upper_mark_eV": -1.1}}, "states_at_the_fermi_level_per_eV_per_atom": 0.16, "mean_states_per_eV_per_atom_in_ranges_from_the_fermi_level": {"−1.5 to 0 eV": 0.55, "−0.3 to 0 eV": 0.23, "0 to 0.3 eV": 0.15, "0 to 1.5 eV": 0.45}, "shares_at_the_fermi_level_percent": {"Rh 4d": 40, "Y 4d": 24, "Si 3p": 21, "the rest": 15}, "states_at_the_fermi_level_per_eV_per_atom_of_its_element": {"Y 4d": 0.23, "Rh 4d": 0.13, "Si 3p": 0.1}}, "structure": {"cell": {"a": 7.134, "b": 9.572, "c": 5.522}, "sites": [["Y", "4e", 0, 0.25, 0.7081], ["Rh", "4c", 0.25, 0.25, 0.25], ["Rh", "8f", 0.2849, 0, 0], ["Si", "8h", 0, 0.078, 0.1954]], "relaxed_in": "r²SCAN", "starting_structure": "a calculated one from the Materials Project"}, "ground_state": {"method": "r²SCAN", "program": "our DFT code", "energy_above_hull_meV_per_atom": 0, "magnetic_order": "none"}, "notes_on_the_results": {"notes": ["Within 1.5 eV of the Fermi level the density of states, per eV and atom and averaged over about 0.1 eV, is highest (1.18) at the lower end of that range. Within 1.5 eV of the Fermi level it is lowest (0.14) at +0.10 eV.", "The remaining notes are on the crystal's structure and ground state.", "Learned potentials relaxed some other structures of this formula and put them higher, and DFT didn't calculate them, so one may still be lower."]}, "run_times": {"this_property": ["Our DFT code, r²SCAN single point with density of states (12 atoms, 8×8×8 k-mesh, 15×15×15 k-mesh for the density of states): 28 s on 16 vCPUs (AMD EPYC)."]}}